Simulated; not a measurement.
{"material": "A free film of non-polar orthorhombic (Pbcn) Hf0.5Zr0.5O2 with (001) faces, 2 layers of cations thick, at its crystal's own lattice, bare", "series": ["A free film of Hf0.5Zr0.5O2 with faces that come from the fluorite cube's {100}, 2 layers of cations thick, at its crystal's own lattice, bare. What changes is the phase and its face.", "A free film of non-polar orthorhombic (Pbcn) Hf0.5Zr0.5O2 with (001) faces, at its crystal's own lattice, bare. What changes is the thickness.", "A free film of a compound in the phase non-polar orthorhombic (Pbcn) with (001) faces, 2 layers of cations thick, at its crystal's own lattice, bare. What changes is the compound."], "method": "Plane-wave PAW DFT in VASP 6.6.1, with static nuclei and a 600 eV cutoff, on a neutral periodic film of Hf2Zr2O8 with 14 Å of vacuum and a dipole correction. It was cut from the crystal's r²SCAN+rVV10 structure (indexed on a cell of 4.951, 5.693 and 5.207 Å at 90.0°, 90.7° and 90.0°), with a face of 4.951 × 5.693 Å at 90.0°. Hf and Zr fill alternate planes, which cross the film. Energies are on a 2×2 k-mesh that is shifted off Γ. Levels are on a 2×2 one with Γ, which can miss a band's edge, and so are HSE06's energies, as differences from r²SCAN+rVV10's. One-shot HSE06 is HSE06's energy and levels on r²SCAN+rVV10's orbitals, without self-consistency. There is no vibrational energy, substrate or electrode. The learned potential PET-MAD, with an electrostatic term of ours, relaxed 187 arrangements of a face on 1 cut between the layers of cations, with the inside held, and then 17 whole films. It also relaxed 1 start made from the forms that like films take at another thickness or strain, in a smaller cell or in a like compound, or from its own with Hf and Zr exchanged. With steps from PET-MAD, r²SCAN+rVV10 relaxed 2 structures, and this is the lowest. The others ended +0.56 eV from it. One that only DFT keeps may have little or no barrier against leaving its phase. No larger cell was searched, and no other phase unless this film or a like one fell into it. Every atom was free, with no symmetry. The other functionals' values are single points on that structure and on its crystal's. By our own marks, a film keeps its phase if at most a twentieth of its middle layers' bonds break, as few are new, and as vectors they lie within 0.35 Å of the crystal's on average. A bond that moves by over 1.2 Å counts as broken.", "known_errors": ["r²SCAN+rVV10's bare surface energies, as means over Wulff shapes, against 17 measured on oxides, nearly all by calorimetry on powders: 28% off on average (our mark is 25%), and 7 are too large in size; the changes between them are 79% off (mark 50%), and 37 of 49 go the right way. This missed our marks. The measurements disagree too: monoclinic ZrO2 has 3.45 J/m² by its heat of solution (Radha et al., 2009), and 1.93 by that of adsorbing water (Drazin and Castro, 2015).", "r²SCAN+rVV10's shifts of the outer atoms, against 18 from diffraction on TiO2, Al2O3, MgO and ZnO: 64% off on average (our mark is 40%), and 12 are too large in size; 16 of 18 have the right sign. This missed our marks.", "The crystals' ionisation energies in HSE06, one-shot or self-consistent, against 9 from photoemission on oxides and GaN: 7% off on average (our mark is 10%), and 3 are too large in size; the changes between them are 71% off (mark 50%), and 24 of 27 go the right way. This missed our marks.", "A search with twice the effort, from another seed, found a lower form, by over 0.02 J/m², in 0 of 40 bare films that keep their phase. The largest gain was 0.00 J/m², or 0% of their mean surface energy.", "The records give the forms so found, but a film with no such start may have missed as much.", "In PBEsol, Quantum ESPRESSO's energies for each area differ from VASP's by 1.1% on average, in 82 of our bare films.", "On average over the 306 of our bare Hf0.5Zr0.5O2 films that had both, one-shot HSE06 differs from self-consistent HSE06 by 0.2% in the energy for each area, +0.05 eV (+0.6%) in the ionisation energy and +0.13 eV (+2.4%) in the gap."], "doubts": ["Some of these results are doubtful; see the notes after them."], "thickness_at_the_crystal's_density_nm": 0.52, "r²SCAN+rVV10_phase": "Of the 12 bonds that its middle has as cut, it has broken 6, and it has made 0 new. As vectors they lie 1.23 Å from the crystal's. The coordination there is 4.9. So it has left its phase, as it was cut.", "energies": {"about": "The film's energy over that of its crystal, for the area of its two faces, so it's their mean.", "excess_energy_J_per_m2": {"r²SCAN+rVV10": 1.585, "r²SCAN": 1.377, "PBEsol": 1.268, "LDA": 1.481, "one-shot HSE06": 1.24, "HSE06": 1.235, "spread_as_percent_of_the_main_value": 22}, "the_compound's_usual_phase": "monoclinic (P2₁/c)", "the_film's_energy_over_that_phase's_crystal_meV_per_cation": {"r²SCAN+rVV10": 1526.3, "r²SCAN": 1318.4, "PBEsol": 1261.6, "LDA": 1497.1, "one-shot HSE06": 1173.2, "HSE06": 1170.3}, "its_own_crystal's_part_of_that_meV_per_cation": {"r²SCAN+rVV10": 131.8, "r²SCAN": 107.5, "PBEsol": 146.6, "LDA": 194.3, "one-shot HSE06": 82.6, "HSE06": 84.5}}, "r²SCAN+rVV10_stress": {"about": "The film's stress beyond its crystal's, as the mean of its two faces. It's positive where a face would shrink, and x is along the cell's first axis.", "excess_stress_N_per_m": {"xx": 0.43, "yy": 3.05, "xy": -4.7}}, "levels_eV": {"the_top's_vacuum_over_the_bottom's": {"r²SCAN+rVV10": 0.0, "r²SCAN": 0.0, "PBEsol": 0.0, "LDA": 0.0, "HSE06": 0.0}, "about_the_edges": "Against the vacuum beside each face. The film's own edges are its last filled and first empty levels, wherever in the film they lie.", "the_film's_own_edges": {"r²SCAN+rVV10": {"top": {"ionisation_energy": 7.09, "electron_affinity": 2.42}, "bottom": {"ionisation_energy": 7.09, "electron_affinity": 2.42}, "gap": 4.67}, "one-shot HSE06": {"top": {"ionisation_energy": 7.86, "electron_affinity": 1.96}, "bottom": {"ionisation_energy": 7.86, "electron_affinity": 1.96}, "gap": 5.89}, "HSE06": {"top": {"ionisation_energy": 7.8, "electron_affinity": 2.02}, "bottom": {"ionisation_energy": 7.79, "electron_affinity": 2.02}, "gap": 5.77}}, "a_triplet's_energy_over_this_state_in_r²SCAN+rVV10": "about 4.9. "}, "r²SCAN+rVV10_structure": {"about": "Coordinations are Hoppe's effective ones, with their weighted bond lengths. An anion's charge is Bader's, with its hydrogens'. A face's anions are those down to 1.2 Å under its outer layer of cations.", "space_group_within_0.05_A": "P-1", "its_cut_leaves_two_like_faces": true, "the_crystal": {"coordination": 5.8, "bond_A": 2.089, "bader_charge_e": 2.68, "anions": ["8 O on 3 cations at 2.10 Å, -1.34 e"]}, "layers_of_cations_from_the_top": {"coordination": [4.9, 4.9], "bond_A": [2.042, 2.042], "bader_charge_e": [2.6, 2.6]}, "spacings_between_them_A": [2.747], "their_changes_from_the_crystal's_percent": [5.5], "each_face's_anions_and_any_foreign_ones_inside": {"top": ["2 O on 2 cations at 2.03 Å, -1.30 e", "2 O on 3 cations at 2.06 Å, -1.30 e"], "bottom": ["2 O on 2 cations at 2.03 Å, -1.30 e", "2 O on 3 cations at 2.06 Å, -1.30 e"]}, "cell_A": [[4.951, 0.0, 0.0], [0.0, 5.693, 0.0], [0.0, 0.0, 18.3]], "fractional_positions": {"O": "0.5758 0.0909 0.6166; 0.0727 0.5962 0.6160; 0.5962 0.5609 0.5372; 0.0969 0.0601 0.5367; 0.7199 0.9052 0.4633; 0.2206 0.4044 0.4628; 0.7442 0.3692 0.3841; 0.2411 0.8745 0.3834", "Zr": "0.3098 0.3436 0.5760; 0.5070 0.6217 0.4240", "Hf": "0.8089 0.8431 0.5742; 0.0079 0.1222 0.4259"}}, "notes_on_the_results": {"doubts": ["This film has left the phase that it was cut from, so its values are those of what it became, and its energy for each area isn't that phase's surface energy. "]}, "run_times": ["a crystal's r²SCAN+rVV10 relaxation in VASP, with steps from PET-MAD, 6 runs (12 to 24 atoms): 246 to 776 s each on 16 vCPUs (AMD EPYC, Intel Xeon).", "a search of the faces with the learned potential PET-MAD, 2 runs (12 atoms): 67 to 72 s each on 16 vCPUs (Intel Xeon).", "a film's r²SCAN+rVV10 relaxation in VASP, with steps from PET-MAD, 2 runs (12 atoms): 307 to 952 s each on 8 vCPUs (AMD EPYC).", "relaxations with the learned potential PET-MAD (12 atoms): 37 s on 8 vCPUs (AMD EPYC).", "a film's single points in VASP, in r²SCAN+rVV10, r²SCAN, PBEsol and the LDA, with Bader's charges by critic2 (12 atoms): 253 s on 8 vCPUs (AMD EPYC).", "a film's r²SCAN+rVV10 single point in VASP, as a triplet (12 atoms): 351 s on 8 vCPUs (AMD EPYC).", "a film's one-shot HSE06 single point in VASP, after one in r²SCAN+rVV10 (12 atoms): 96 s on 16 vCPUs (AMD EPYC).", "a film's HSE06 single point in VASP, after one in r²SCAN+rVV10 (12 atoms): 431 s on 16 vCPUs (AMD EPYC).", "a crystal's single points in VASP, in r²SCAN+rVV10, r²SCAN, PBEsol and the LDA, with Bader's charges by critic2 (12 atoms): 205 s on 8 vCPUs (AMD EPYC).", "a crystal's one-shot HSE06 single point in VASP, after one in r²SCAN+rVV10, 3 runs (12 atoms): 136 to 210 s each on 8 vCPUs (AMD EPYC).", "a crystal's HSE06 single point in VASP, after one in r²SCAN+rVV10 (12 atoms): 806 s on 16 vCPUs (AMD EPYC).", "a crystal's single points in VASP, in r²SCAN+rVV10, r²SCAN, PBEsol and the LDA, with Bader's charges by critic2, 2 runs (12 atoms): 227 to 322 s each on 16 vCPUs (AMD EPYC).", "a crystal's HSE06 single point in VASP, after one in r²SCAN+rVV10, 2 runs (12 atoms): 929 to 1,137 s each on 32 vCPUs (AMD EPYC)."]}